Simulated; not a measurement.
{"formula": "Cs2Cu2HfS4", "space_group": "C2/m", "property": "relaxed structure and formation energy", "method": {"name": "r²SCAN", "program": "dft", "known_error": "On compounds other than oxides and halides in our tests, it missed measured formation enthalpies by 0.06 eV per atom and volumes by 1.6% on average. Its competing phases and elements may have used any of our builds. Put on one zero, their energies agreed within 0.13 meV per atom in nine of ten, but about one magnetic run in fifty ended in another state."}, "notes": ["A learned potential took the relaxation's first steps, and DFT finished it. No distortion of lower symmetry was looked for, except any that an order of spins or orbitals brings, so the crystal may be unstable against one.", "The values with spin–orbit coupling rest on a further run, with no atom moved. All the others leave it out.", "The hull is built from a list of measured and predicted phases of these elements, in the same method. Most of those were relaxed by a learned potential and then loosely by DFT, which in a few left the potential's cell as it was.", "In our tests the cohesive energies of 22 transition metals missed by 0.4 eV per atom on average, and a compound carries its elements' errors in proportion.", "A label such as S1 counts that element's sites, in the structure's order.", "The formation energy is relative to bcc Cs, fcc Cu, hcp Hf and orthorhombic S₈.", "Our list of phases has no other structure of this formula, so none was compared.", "r²SCAN puts Cu's and Ag's filled d levels too high, so such a compound's gap is typically 0.6 to 1.1 eV too narrow, and can close."], "caution": "Some of these results are doubtful; see the notes after them.", "structure": {"cell": {"a": 14.12, "b": 3.851, "c": 8.067, "beta": 107.28}, "sites": [["Cs", "4i", 0.14, 0, 0.5632], ["Cu", "4i", 0.3201, 0, 0.0151], ["Hf", "2a", 0, 0, 0], ["S", "4i", 0.188, 0, 0.1532], ["S", "4i", 0.48, 0, 0.2048]], "relaxed_in": "r²SCAN", "before_relaxation": {"source": "a calculated one from the Alexandria database", "space_group": "C2/m", "cell": {"a": 14.181, "b": 3.875, "c": 8.101, "beta": 107.24}, "sites": [["Cs", "4i", 0.1399, 0, 0.567], ["Cu", "4i", 0.3218, 0, 0.0141], ["Hf", "2a", 0, 0, 0], ["S", "4i", 0.1878, 0, 0.1541], ["S", "4i", 0.4813, 0, 0.2051]]}}, "values": {"formation_energy_eV_per_atom": -1.259, "energy_above_hull_meV_per_atom": 35, "cohesive_energy_eV_per_atom": 4.3, "band_gap_eV": 0.34, "gap_is_direct": true, "least_direct_gap_eV": 0.34, "density_g_per_cm3": 5.55, "volume_Å3_per_atom": 23.27, "magnetic_order": "none", "formation_energy_with_spin_orbit_eV_per_atom": -1.258, "band_gap_with_spin_orbit_eV": 0.34, "least_direct_gap_with_spin_orbit_eV": 0.34, "dimensions_of_bonding": 3, "is_polar": false, "nearest_neighbours_Å": {"Cu–S": 2.32, "Hf–S": 2.57, "Cs–S": 3.4}, "neighbours": {"Cs": "7 S at 3.40 to 3.65 Å", "Cu": "4 S (1 at 2.32, 2 at 2.34 and 1 at 2.44 Å), 2 Cu at 2.72 Å and 2 Hf at 3.22 Å [CuS₄ tetrahedron, angles 105 to 115°]", "Hf": "6 S (2 at 2.57 and 4 at 2.61 Å) and 4 Cu at 3.22 Å [HfS₆ octahedron, angles 85 to 95°]", "S1": "3 Cu (2 at 2.34 and 1 at 2.44 Å), 1 Hf at 2.57 Å and 3 Cs (2 at 3.40 and 1 at 3.57 Å)", "S2": "1 Cu at 2.32 Å, 2 Hf at 2.61 Å and 4 Cs (2 at 3.46 and 2 at 3.65 Å)"}, "shortest_distances_of_other_pairs_Å": {"Cs–Cu": 3.77, "Cs–Cs": 3.78, "Hf–Hf": 3.85}, "lowest_mixture_of_other_formulas": [{"formula": "CsCuHfS3", "space_group": "Cmcm", "share_of_atoms": 0.667, "formation_energy_eV_per_atom": -1.488, "structure_is_from": "OQMD"}, {"formula": "CsCuS", "space_group": "Cmcm", "share_of_atoms": 0.333, "formation_energy_eV_per_atom": -0.907, "structure_is_from": "Alexandria"}], "energy_above_that_mixture_meV_per_atom": 35}, "notes_on_the_results": {"notes": ["With a gap as narrow as this crystal's, r²SCAN can put the wrong valley lowest, as it does in Ge.", "Through its 4 S, Cu shares edges with 2 Cu and 2 Hf, and corners with 2 Cu (Cu–S–Cu 111°) and 1 Hf. Through its 6 S, Hf shares edges with 4 Cu and 2 Hf, and corners with 2 Cu. That count leaves out Cs.", "No moments survive from a start with parallel spins.", "The band gap is direct, at Γ. The valence bands are as high at the zone-boundary point k = (0, 0, 0.5), to within 0.01 eV. Here k is in the reciprocal axes of the conventional cell."]}, "run_times": {"relaxation_and_ground_state": ["The learned potential PET-MAD, first guess at the structure, which DFT may not use (9 atoms): 9 s on 4 vCPUs (AMD EPYC).", "r²SCAN single point, 6 runs (9 atoms): from 9 s (60 k-points) to 35 s (200 k-points) on 4 vCPUs (Intel Xeon), summing to 2.3 min.", "r²SCAN relaxation (9 atoms, 96 k-points, 5 steps): 5 s on 16 vCPUs (AMD EPYC).", "r²SCAN single point with band energies (9 atoms, 108 k-points, bands at 173 k-points): 5 s on 16 vCPUs (AMD EPYC).", "r²SCAN single point with band energies (9 atoms, 108 k-points, bands at 20 k-points): 30 s on 4 vCPUs (Intel Xeon).", "r²SCAN+SOC single point with band energies (9 atoms, 60 k-points, bands at 11 k-points): 9 s on 16 vCPUs (Intel Xeon).", "Together these used 17 vCPU-minutes."]}}